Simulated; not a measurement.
{"property": "charge levels of a point defect", "host": "4H-SiC", "formula": "SiC", "space_group": "P6_3mc", "defect": "Si on a site of C", "symbol": "Si_C", "method": "The defects' values and the gaps are calculated by DFT, and not measured. The main ones are the hybrid HSE06's, with r²SCAN's beside them where those were obtained. The program is the DFT code, a plane-wave PAW code, at 420 eV, with one mean-value k-point in each supercell. In every functional the cell is held at r²SCAN's lattice, and the host's sites and the distances between them are r²SCAN's. At each charge r²SCAN relaxed many starts in the small cell (sites, bonds made or broken, spins and random moves), and the best of those in the main cell. HSE06 then relaxed the best few at the charges that might be stable, with further starts where a carrier might settle on one atom. In the main cell the lowest states' energies add r²SCAN's change from that k-point to a 2×2×2 mesh. Charged cells have Kumagai and Oba's correction (Phys. Rev. B 89, 195205), by our own code, with the static permittivity. Band edges are the perfect crystal's in the same functional, a hybrid's from a coarse mesh plus r²SCAN's change to a fine one, and they aren't shifted to the measured gap. As a check of the size, r²SCAN's lowest structures were relaxed again in the large cell. There is no spin–orbit coupling, dispersion term or vibrational energy. Each run's spin is collinear and fixed. Open shells with no net spin were tried only on dangling bonds in a covalent crystal, or where some moments had turned over by themselves. Holes on separate anions were mostly tried only with parallel spins, so their net spin is undecided.", "known_error": "Against 60 measured levels of pairs, most of them in Si and none a deep one in an oxide, this method's HSE06 missed by 0.09 eV on average and by at most 0.42, so close levels or spins may be in the wrong order, and 14 of the 60 came out metastable or at or beyond a band's edge. Against 18 measured binding energies HSE06 missed by 0.21 eV on average and by at most 0.74, nearly always binding too strongly. Other functionals' values weren't checked against measurements. Levels in wide-gap oxides and nitrides are probably less sure, since they move with the share of exact exchange. The large cell moved about 95% of r²SCAN's levels and bindings by 0.09 eV or less, though it tends to move a layered host's further. Searching 61 defects again, with three times the random moves, found a lower state in HSE06 for 5 of them, by 0.2 to 0.5 eV, and at 7 of 183 stable charges.", "definitions": "Each charge has the lowest sites, shape and spin that were found for it, so a level may join states on unlike sites. Levels are thermodynamic. Stable charges, structures and unlabelled values are HSE06's. A level at or just beyond an edge is of a localised state, and may lie inside the real gap, above all where HSE06's is too narrow. Another functional's values are for the same charges, from its own valence band, and may lie outside its own gap. They're left out where no such state was obtained in it, or its lowest isn't counted. A state isn't counted if a carrier has over 30% of its weight spread on the far half of the atoms, so shallow, hydrogen-like levels are missing, and such a donor or acceptor shows as charged across the gap. Nor is one in which the host breaks down at an extreme charge, by joining its anions with more holes than the parts bring or by further atoms leaving their sites, though most that have a milder charge's shape do count, as do most pairs with v_O at +2. Such states weren't searched in full. A state's energy is its cell's less the perfect cell's, with its electrons exchanged at the valence band's top and no reservoir for its atoms. Its nearest atoms are in Å from its middle. An atom's moment is the spin in its share of the cell, which can be a neighbour's dangling bond's. A small v is a vacancy.", "notes_with_values_in_HSE06_unless_they_name_another_method": [], "band_gap_eV": {"HSE06": 3.14, "r2SCAN": 2.6}, "stable_charges_in_HSE06": [1, 0], "charge_transition_levels": [{"transition": "(+1/0)", "above_valence_band_eV": {"HSE06": 0.3, "r2SCAN": 0.05, "r2SCAN_in_the_large_cell": 0.07}, "below_conduction_band_in_HSE06_eV": 2.84}], "states": [{"method": "HSE06, with r²SCAN's change to the finer mesh in its energy", "charge": 4, "stable_for_fermi_levels_eV": null, "net_spin_μB": 2, "structure": "One Si lies on a 4-fold site of C, with 4 Si at 2.26 to 2.33 Å. Its largest moments, in μB, are 0.57 on Si and 0.10 on Si.", "energy_eV": {"HSE06": -379.76}, "of_which_Kumagai_Oba_correction_eV": 2.625}, {"method": "HSE06, with r²SCAN's change to the finer mesh in its energy", "charge": 3, "stable_for_fermi_levels_eV": null, "net_spin_μB": 3, "structure": "One Si lies on a 4-fold site of C, with 4 Si at 2.25 to 2.27 Å. Its largest moments, in μB, are 0.78 on Si, 0.12 on Si, 0.12 on Si, 0.12 on Si and 0.11 on Si.", "energy_eV": {"HSE06": -380.8}, "of_which_Kumagai_Oba_correction_eV": 1.549}, {"method": "HSE06, with r²SCAN's change to the finer mesh in its energy", "charge": 2, "stable_for_fermi_levels_eV": null, "net_spin_μB": 2, "structure": "One Si lies on a 4-fold site of C, with 4 Si at 2.16 to 2.24 Å. Its largest moments, in μB, are 0.50 on Si, 0.12 on Si, 0.12 on Si and 0.10 on Si.", "energy_eV": {"HSE06": -381.339}, "of_which_Kumagai_Oba_correction_eV": 0.724}, {"method": "HSE06, with r²SCAN's change to the finer mesh in its energy", "charge": 1, "stable_for_fermi_levels_eV": [0.0, 0.3], "net_spin_μB": 1, "structure": "One Si lies on a 4-fold site of C, with 4 Si at 2.16 to 2.22 Å. Its largest moments, in μB, are 0.25 on Si and 0.12 on Si.", "energy_eV": {"HSE06": -381.454}, "of_which_Kumagai_Oba_correction_eV": 0.214, "nearest_atoms": ["Si 0.00 0.00 0.00", "Si 0.02 0.03 -2.16", "Si -1.76 -0.98 0.78", "Si 1.81 -0.95 0.80", "Si 0.05 2.07 0.80"]}, {"method": "HSE06, with r²SCAN's change to the finer mesh in its energy", "charge": 0, "stable_for_fermi_levels_eV": [0.3, 3.14], "net_spin_μB": 0, "structure": "One Si lies on a 4-fold site of C, with 4 Si at 2.15 Å.", "energy_eV": {"HSE06": -381.155}, "of_which_Kumagai_Oba_correction_eV": 0, "nearest_atoms": ["Si 0.00 0.00 0.00", "Si 0.00 2.02 0.74", "Si 1.75 -1.00 0.74", "Si 0.00 0.00 -2.15", "Si -1.75 -1.01 0.74"]}], "search": {"charges_tried": [-2, -1, 0, 1, 2, 3, 4], "r2SCAN_relaxations_in_the_small_cell": 339, "r2SCAN_relaxations_in_the_main_cell": 17, "HSE06_relaxations": 8}, "host_crystal": {"lattice": "relaxed in r²SCAN", "primitive_cell_Å": ["3.0775 0.0000 0.0000", "-1.5388 2.6652 0.0000", "0.0000 0.0000 10.0765"], "atoms_Å": ["Si 0.0000 0.0000 10.0762", "Si 0.0000 0.0000 5.0380", "Si 0.0000 1.7768 2.5194", "Si 1.5388 0.8884 7.5577", "C 0.0000 0.0000 1.8885", "C 0.0000 0.0000 6.9268", "C 0.0000 1.7768 4.4143", "C 1.5388 0.8884 9.4526"], "static_permittivity_in_r2SCAN_xx_yy_zz": [9.7, 9.7, 10.4], "supercells": {"small": {"atoms": 96, "nearest_image_Å": 10.7}, "main": {"atoms": 160, "nearest_image_Å": 12.3, "matrix": [[0, 4, 0], [2, -1, -1], [-5, -2, 0]], "k_point": [0.188, 0.145, 0.25]}, "large": {"atoms": 320, "nearest_image_Å": 15.9}}}, "run_times": ["search of many r²SCAN relaxations, four at a time, in the small cell, 7 runs (96 atoms): 317 to 1,062 s each on 16 vCPUs (AMD EPYC).", "r²SCAN relaxation, in the main cell, 18 runs: 28 to 175 s each on 8 vCPUs (AMD EPYC).", "HSE06 band edges, in the primitive cell (8 atoms): 8 s on 32 vCPUs (AMD EPYC).", "r²SCAN band edges, in the primitive cell, 2 runs (8 atoms): 6 to 10 s each on 32 vCPUs (AMD EPYC).", "HSE06 relaxation, in the main cell, 9 runs: 5 to 13 s each on one H100.", "r²SCAN single point, in the main cell on 2×2×2 k-points, 17 runs: 34 to 117 s each on 16 vCPUs (AMD EPYC).", "r²SCAN single point, in the main cell, 8 runs: 22 to 54 s each on 8 vCPUs (AMD EPYC).", "r²SCAN relaxation, in the large cell: 31 s on 32 vCPUs (AMD EPYC).", "r²SCAN relaxation, in the large cell, 4 runs: 5 to 10 s each on one H100."]}